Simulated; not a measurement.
{"formula": "Nb5Mo4Cr", "space_group": "P4/mmm", "property": "relaxed structure and formation energy", "method": {"name": "r²SCAN", "program": "dft", "known_error": "On magnetic metals in our tests, it missed measured formation enthalpies by 0.08 eV per atom and volumes by 2% on average. Its competing phases and elements may have used any of our builds. Put on one zero, their energies agreed within 0.13 meV per atom in nine of ten, but about one magnetic run in fifty ended in another state."}, "notes": ["A learned potential took the relaxation's first steps, and DFT finished it. No distortion of lower symmetry was looked for, except any that an order of spins or orbitals brings, so the crystal may be unstable against one.", "The hull is built from a list of measured and predicted phases of these elements, in the same method. Most of those were relaxed by a learned potential and then loosely by DFT, which in a few left the potential's cell as it was.", "In our tests the cohesive energies of 22 transition metals missed by 0.4 eV per atom on average, and a compound carries its elements' errors in proportion.", "The states at the Fermi level are averaged over about 0.1 eV.", "A label such as Nb1 counts that element's sites, in the structure's order.", "The formation energy is relative to bcc Nb, bcc Mo and antiferromagnetic bcc Cr.", "Our list of phases has no other structure of this formula, so none was compared.", "r²SCAN puts the magnetic metals Cr, Fe and Co too low in energy beside many of their compounds, so one that has been made can seem unstable, most of all where that element is among its competing phases. In our tests, the formation energies of CoSb, Co₂P, Zr₂Co, HfCo₂, FeGe, FeSi and Cr₃Si lay about 0.1 to 0.2 eV per atom above measured ones, but those of Pt's alloys with Cr or Fe (CrPt₃, FePt, FePt₃ and Fe₃Pt) lay about as far below.", "r²SCAN can give a metal moments that are too large, or that the real one lacks, and can choose the wrong order."], "caution": "Some of these results are doubtful; see the notes after them.", "structure": {"cell": {"a": 3.199, "c": 15.971}, "sites": [["Nb", "1a", 0, 0, 0], ["Nb", "2g", 0, 0, 0.2023], ["Nb", "2g", 0, 0, 0.4038], ["Mo", "2h", 0.5, 0.5, 0.1011], ["Mo", "2h", 0.5, 0.5, 0.3034], ["Cr", "1d", 0.5, 0.5, 0.5]], "relaxed_in": "r²SCAN", "before_relaxation": {"source": "a calculated one from the Alexandria database", "space_group": "P4/mmm", "cell": {"a": 3.214, "c": 16.032}, "sites": [["Nb", "1a", 0, 0, 0], ["Nb", "2g", 0, 0, 0.2026], ["Nb", "2g", 0, 0, 0.4048], ["Mo", "2h", 0.5, 0.5, 0.1014], ["Mo", "2h", 0.5, 0.5, 0.3039], ["Cr", "1d", 0.5, 0.5, 0.5]]}}, "values": {"formation_energy_eV_per_atom": -0.056, "energy_above_hull_meV_per_atom": 57, "cohesive_energy_eV_per_atom": 5.87, "band_gap_eV": 0.0, "states_at_fermi_level_per_eV_per_atom": 0.7, "unenhanced_sommerfeld_coefficient_mJ_per_K2_per_mol_of_atoms": 1.65, "density_g_per_cm3": 9.15, "volume_Å3_per_atom": 16.34, "magnetic_order": "antiferromagnetic", "kind_of_order_is_decided_in_this_method": false, "net_moment_μB_per_formula_unit": 0.0, "dimensions_of_bonding": 3, "is_polar": false, "nearest_neighbours_Å": {"Nb–Cr": 2.73, "Nb–Mo": 2.77}, "neighbours": {"Nb1": "8 Mo at 2.78 Å and 6 Nb (4 at 3.20 and 2 at 3.23 Å)", "Nb2": "8 Mo at 2.78 Å and 6 Nb (4 at 3.20, 1 at 3.22 and 1 at 3.23 Å)", "Nb3": "4 Cr at 2.73 Å, 4 Mo at 2.77 Å and 6 Nb (1 at 3.07, 4 at 3.20 and 1 at 3.22 Å)", "Mo1": "8 Nb at 2.78 Å and 6 Mo (4 at 3.20 and 2 at 3.23 Å)", "Mo2": "8 Nb (4 at 2.77 and 4 at 2.78 Å), 1 Cr at 3.14 Å and 5 Mo (4 at 3.20 and 1 at 3.23 Å)", "Cr": "8 Nb at 2.73 Å, 2 Mo at 3.14 Å and 4 Cr at 3.20 Å"}, "lowest_mixture_of_other_formulas": [{"formula": "Nb5Mo4", "space_group": "P-3m1", "share_of_atoms": 0.9, "formation_energy_eV_per_atom": -0.125, "structure_is_by_analogy": true}, {"formula": "Cr", "share_of_atoms": 0.1}], "energy_above_that_mixture_meV_per_atom": 57}, "notes_on_the_results": {"notes": ["The magnetic order is undecided, since the lowest states are too close to rank with confidence."]}, "run_times": {"relaxation_and_ground_state": ["The learned potential PET-OMat, first guess at the structure, which DFT may not use (10 atoms): 10 s on 4 vCPUs (AMD EPYC).", "r²SCAN single point, 7 runs (10 atoms): from 12 s (50 k-points, spin-polarised) to 46 s (512 k-points, spin-polarised) on 4 vCPUs (AMD EPYC), summing to 2.9 min.", "r²SCAN single point, 14 runs (spin-polarised): from 14 s (20 atoms, 128 k-points, light settings) to 73 s (40 atoms, 98 k-points, light settings) on 16 vCPUs (AMD EPYC), summing to 8.7 min.", "r²SCAN relaxation, 10 runs: from 9 s (10 atoms, 256 k-points, 5 steps) to 92 s (20 atoms, 256 k-points, spin-polarised, 4 steps) on 16 vCPUs (AMD EPYC), summing to 6.4 min.", "r²SCAN single point (10 atoms, 256 k-points, spin-polarised, light settings): 43 s on 4 vCPUs (AMD EPYC).", "r²SCAN single point with band energies (20 atoms, 256 k-points, bands at 120 k-points, spin-polarised): 57 s on 16 vCPUs (AMD EPYC).", "Together these used 4.5 vCPU-hours."]}}